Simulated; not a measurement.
{"formula": "BaMg3Rh2", "space_group": "P6/mmm", "property": "optical response and colour of a metal", "method": {"name": "r²SCAN", "program": "dft", "known_error": "In our tests on 21 metals, its reflectance near 633 nm missed the measured one by 4 percentage points in the median, but by 19 to 28 in copper, TiN and AuAl₂, and in an earlier test by 38 in VN."}, "notes": ["The spectrum is that of independent particles, without local fields or spin–orbit coupling. The free electrons' damping isn't calculated, but taken as 0.1 eV. The transitions between bands are smeared by 0.1 eV, and their lifetimes, which would smooth peaks and dips, are left out.", "A reflectance is a flat surface's at normal incidence, and the colour is that of its mirror reflection in daylight. They and ε are means over polarisations. The film is free-standing and has that mean ε, and the sunlight is AM1.5G. The sphere is far smaller than the wavelength, and a value for a range is a mean over photon energy. The dip is the lowest clear local minimum from 390 to 750 nm, and its place is only rough.", "The lowest plasmon is taken as the first energy at which ε₁ rises through zero with an ε₂ under 2, or under 5 if that zero is sharp. The strongest peak of energy loss can lie far higher."], "values": {"unscreened_plasma_energy_of_free_electrons_eV": 3.48, "least_unscreened_plasma_energy_over_polarisations_eV": 2.54, "polarisation_of_plasmon_and_onset": "along c", "lowest_plasmon_eV": 7.28, "interband_onset_eV": null, "reflectance_percent": {"450 nm": 50, "550 nm": 47, "633 nm": 42, "650 nm": 43}, "permittivity_at_633_nm": {"ε1": 2.1, "ε2": 10}, "dip_in_reflectance": {"wavelength_nm": 620, "reflectance_percent": 42}, "interband_ε2": {"0.5 eV": 53, "0.75 eV": 50, "1 eV": 29, "1.25 eV": 16, "1.5 eV": 12, "2 eV": 11, "3 eV": 10, "5 eV": 2.8}, "colour_CIELAB": {"L*": 73, "a*": -2, "b*": -4, "C*": 5}, "sunlight_absorbed_by_an_opaque_piece_percent": 45, "daylight_through_a_10_nm_film_percent": 33, "width_of_hyperbolic_range_eV": 0.0, "absorption_of_a_small_sphere_in_water_um2_per_um3": {"400 to 700 nm": 20, "700 to 1350 nm": 8.0}, "mean_interband_ε2_from_800_to_2500_nm": 31}, "structure": {"cell": {"a": 6.272, "c": 3.885}, "sites": [["Ba", "1a", 0, 0, 0], ["Mg", "3g", 0.5, 0, 0.5], ["Rh", "2c", "1/3", "2/3", 0]], "relaxed_in": "r²SCAN", "starting_structure": "a calculated one from the Alexandria database"}, "ground_state": {"method": "r²SCAN", "program": "dft", "energy_above_hull_meV_per_atom": 115, "magnetic_order": "none"}, "notes_on_the_results": {"notes": ["The free electrons' plasma energy is 3.48 eV (2.5 across c and 4.8 along c). The plasmon is given for light polarised along c, where the crystal conducts best. With the transitions between bands, the lowest plasmon lies at 7.28 eV, where that polarisation's ε₁ rises through zero and ε₂, with the free electrons' part, is 1.6. By axis, the lowest plasmons are: none under 8 eV (a zero at 0.46 eV is too damped) across c and 7.28 eV along c.", "Up to 8 eV, the mean ε₂ of the transitions between bands has local peaks of 55 at 0.6 eV and 14 at 2.4 eV. For light polarised along c, the ε₂ of the transitions between bands is already over 1 at 0.3 eV, the lowest energy that is looked at, so no onset is given. A clear window, in which it stays under 1 just above the plasmon, is looked for only where the plasmon lies under 5 eV.", "At 633 nm, by axis, ε is 5.1 + 11i across c and −3.9 + 9.5i along c. Depending on the polarisation, it reflects 37% across c and 52% along c, a contrast of 15 points.", "Between 0.5 and 5 eV, a small sphere of it in water absorbs with its most prominent peak at 4.92 eV, where its cross-section for each volume is 149 μm² per μm³ and ε is −2.0 + 2.2i for the polarisation that absorbs most. The sphere's plasmon needs ε₁ near −3.5 and a small ε₂.", "From 1.59 eV to 2.62 eV, ε₁ is negative for one polarisation and positive for another, and that is the widest of several such stretches. But to count as hyperbolic it has to be larger in size than ε₂ in both, and no such range is 0.05 eV wide. Within that stretch it comes nearest at 1.94 eV, where ε is 4.7 + 10i across c and −4.3 + 9.6i along c."]}, "run_times": {"this_property": ["r²SCAN single point with independent-particle optics (6 atoms, 539 k-points, 91 bands, k·p interpolation between the k-points): 49 s on 4 vCPUs (Intel Xeon)."]}}